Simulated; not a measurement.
{"formula": "SrCaNi4", "space_group": "F-43m", "property": "magnetocrystalline anisotropy and orbital moments", "method": {"name": "r²SCAN with spin–orbit coupling, by second variation with a local stand-in for r²SCAN's exchange–correlation kernel in the spins' response", "program": "dft", "known_error": "We haven't tested its orbital moments against measurements."}, "notes": ["Orbital moments are means over a site's atoms, within atomic spheres, in second variation, and positive where parallel to the atom's spin.", "The finest k-mesh has 432 points, with 63 empty bands and a smearing of 0.1 eV."], "caution": "The crystal's structure or ground state is in some doubt; see the notes after the results.", "values": {"anisotropy_constant_MJ_per_m3": null, "spin_magnetisation_T": 0.09, "orbital_moments_μB": {"spins along a": {"Ni": 0.018}}}, "structure": {"cell": {"a": 7.238}, "sites": [["Sr", "4a", 0, 0, 0], ["Ca", "4c", 0.25, 0.25, 0.25], ["Ni", "16e", 0.6242, 0.6242, 0.6242]], "relaxed_in": "r²SCAN", "starting_structure": "a calculated one from the Alexandria database"}, "ground_state": {"method": "r²SCAN", "program": "dft", "energy_above_hull_meV_per_atom": 90, "magnetic_order": "ferromagnetic", "kind_of_order_is_decided_in_this_method": false}, "notes_on_the_results": {"notes": ["Spin–orbit coupling is added to the collinear state by second variation. In r²SCAN the spin moments within atomic spheres are Ni 0.22 μB.", "The crystal and its order are cubic, so to second order in the coupling no direction is favoured. The fourth-order constant that is left isn't calculated. In a metal it is usually some hundredths of a MJ/m³, but can be much more where an atom has a large orbital moment.", "The remaining notes are on the crystal's structure and ground state.", "The magnetic order is undecided, since the lowest states are too close to rank with confidence. DFT often gives a metal weak moments that the real one lacks, so this one's may not be real."]}, "run_times": {"this_property": ["r²SCAN single point with force-theorem magnetic anisotropy (6 atoms, 432 k-points, spin-polarised): 61 s on 4 vCPUs (Intel Xeon)."]}}